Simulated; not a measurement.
{"formula": "Ca2Pd3AuSb4", "space_group": "P-4m2", "property": "Bader charges", "method": {"name": "r²SCAN, with Bader's analysis of the density", "program": "our DFT code", "known_error": "In our tests on over 100 crystals, our DFT code's and VASP's mean charges of an element differed by 0.01 e in the median, and by about 0.3 e at most, in perchlorates, where our DFT code's match a calculation with all the electrons."}, "notes": ["Sites are numbered by element in the order of the structure's list, and are given only where an element's atoms differ by 0.05 e or more.", "A Bader charge is not an oxidation state: in a salt it's usually smaller, and in an alloy it also counts how the atoms share the space.", "Our own script averages the atoms' charges, and gives any maximum of the density on a bond between two like atoms of a non-metal or metalloid to those atoms.", "Electrons between the atoms, as in an electride, count as an atom's unless the density has a maximum there.", "The values leave out spin–orbit coupling."], "values": {"mean_charges_e": {"Ca": 1.47, "Pd": -0.7, "Au": -0.72, "Sb": -0.03}, "charges_of_unlike_sites_e": {"Pd1": -0.52, "Pd2": -0.79, "Sb1": 0.07, "Sb2": 0.07, "Sb3": -0.13}, "mean_basin_volumes_Å3": {"Ca": 15.4, "Pd": 23.0, "Au": 24.9, "Sb": 26.5}}, "structure": {"cell": {"a": 4.565, "c": 11.078}, "sites": [["Ca", "2g", 0, 0.5, 0.2365], ["Pd", "1a", 0, 0, 0], ["Pd", "2g", 0, 0.5, 0.6296], ["Au", "1b", 0.5, 0.5, 0], ["Sb", "1c", 0.5, 0.5, 0.5], ["Sb", "1d", 0, 0, 0.5], ["Sb", "2g", 0, 0.5, 0.863]], "relaxed_in": "r²SCAN", "starting_structure": "a calculated one from the Alexandria database"}, "ground_state": {"method": "r²SCAN", "program": "our DFT code", "energy_above_hull_meV_per_atom": 67, "magnetic_order": "none"}, "run_times": {"this_property": ["Our DFT code, r²SCAN single point with Bader charges (10 atoms, 384 k-points): 45 s on 4 vCPUs (AMD EPYC)."]}}